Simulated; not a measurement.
{"formula": "LaMg2Pt", "space_group": "Cmcm", "property": "electric field gradients and quadrupole couplings", "method": {"name": "r²SCAN", "program": "dft", "known_error": "These runs use's own PAW data, which differ from the ground state's."}, "notes": ["The gradients are for atoms at rest. Vzz is the tensor's principal value of largest size. A coupling is the size of eQVzz/h, for the isotope's tabulated quadrupole moment Q (Stone, IAEA, INDC(NDS)-0833, 2021).", "Spin–orbit coupling is left out, which can move the gradients at and beside Pt. In our tests it moved some heavy elements' by next to nothing, and Bi's in Bi₂Se₃ by over half.", "We haven't compared a gradient at Pt with measurement, so the known error doesn't cover it."], "caution": "Some of these results are doubtful; see the notes after them.", "values": {"sites": {"La": {"Vzz_1e21_V_per_m2": 8.03, "asymmetry": 0.3, "isotope": "139La", "quadrupole_coupling_size_MHz": 40.0, "highest_NQR_line_MHz": 8.49}, "Mg": {"Vzz_1e21_V_per_m2": -0.79, "asymmetry": 0.73, "isotope": "25Mg", "quadrupole_coupling_size_MHz": 3.79, "highest_NQR_line_MHz": 1.05}, "Pt": {"Vzz_1e21_V_per_m2": 31.0, "asymmetry": 0.68, "Vzz_axis": "along b (towards a neighbouring La)"}}}, "structure": {"cell": {"a": 4.31, "b": 10.463, "c": 8.325}, "sites": [["La", "4c", 0, 0.0602, 0.25], ["Mg", "8f", 0, 0.3436, 0.0549], ["Pt", "4c", 0, 0.7745, 0.25]], "relaxed_in": "r²SCAN", "starting_structure": "a calculated one from the Open Quantum Materials Database"}, "ground_state": {"method": "r²SCAN", "program": "dft", "energy_above_hull_meV_per_atom": 0, "magnetic_order": "none"}, "notes_on_the_results": {"notes": ["By Löwdin's projections in the DFT code, Pt's d orbitals hold 9.27 electrons, and dxy + dx²−y² − (dxz + dyz)/2 − dz² is +0.07, with z along the axis of Vzz. These counts move charge from anions to cations, so they compare only between sites with like neighbours, and to about 0.03 electron. A positive imbalance makes Vzz more positive, but uneven p orbitals, which aren't counted, often outweigh it.", "The gradient at Pt is what is left of large parts that cancel.", "At La and Mg, a coarser mesh of k-points may change the gradient by up to a quarter, or by 0.04 × 10²¹ V/m² where it is small."]}, "run_times": {"this_property": ["r²SCAN single point with electric field gradients (8 atoms, 2,160 k-points): 2.3 min on 4 vCPUs (Intel Xeon).", "r²SCAN single point with electric field gradients on a coarser k-mesh as a check (8 atoms, 1,024 k-points): 50 s on 4 vCPUs (Intel Xeon).", "r²SCAN single point (8 atoms, 480 k-points): 27 s on 4 vCPUs (AMD EPYC).", "Together these used 14 vCPU-minutes."]}}